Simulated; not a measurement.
{"formula": "ScPtSi2", "space_group": "Pnma", "property": "relaxed structure and formation energy", "method": {"name": "r²SCAN", "program": "dft", "known_error": "On alloys and other crystals with few anions or none in our tests, it missed measured formation enthalpies by 0.05 eV per atom and volumes by 1.5% on average. Its competing phases and elements may have used any of our builds. Put on one zero, their energies agreed within 0.13 meV per atom in nine of ten, but about one magnetic run in fifty ended in another state."}, "notes": ["A learned potential took the relaxation's first steps, and DFT finished it. No distortion of lower symmetry was looked for, except any that an order of spins or orbitals brings, so the crystal may be unstable against one.", "The values with spin–orbit coupling rest on a further run, with no atom moved. All the others leave it out.", "The hull is built from a list of measured and predicted phases of these elements, in the same method. Most of those were relaxed by a learned potential and then loosely by DFT, which in a few left the potential's cell as it was.", "In our tests the cohesive energies of 22 transition metals missed by 0.4 eV per atom on average, and a compound carries its elements' errors in proportion.", "The states at the Fermi level are averaged over about 0.1 eV.", "A label such as Si1 counts that element's sites, in the structure's order.", "The formation energy is relative to hcp Sc (ferromagnetic in r²SCAN, unlike the real metal; the moments lower that metal by about 40 meV per Sc atom), fcc Pt and diamond Si.", "Our list of phases has no other structure of this formula, so none was compared."], "values": {"formation_energy_eV_per_atom": -0.903, "energy_above_hull_meV_per_atom": 50, "cohesive_energy_eV_per_atom": 5.66, "band_gap_eV": 0.0, "states_at_fermi_level_per_eV_per_atom": 0.37, "unenhanced_sommerfeld_coefficient_mJ_per_K2_per_mol_of_atoms": 0.88, "density_g_per_cm3": 7.25, "volume_Å3_per_atom": 16.97, "magnetic_order": "none", "formation_energy_with_spin_orbit_eV_per_atom": -0.901, "band_gap_with_spin_orbit_eV": 0.0, "states_at_fermi_level_with_spin_orbit_per_eV_per_atom": 0.37, "dimensions_of_bonding": 3, "is_polar": false, "nearest_neighbours_Å": {"Pt–Si": 2.4, "Si–Si": 2.42, "Sc–Si": 2.82}, "neighbours": {"Sc": "8 Si at 2.82 to 3.35 Å, 5 Pt (2 at 3.02, 2 at 3.04 and 1 at 3.26 Å) and 2 Sc at 3.38 Å", "Pt": "5 Si (2 at 2.40, 2 at 2.43 and 1 at 2.51 Å) and 5 Sc (2 at 3.02, 2 at 3.04 and 1 at 3.26 Å)", "Si1": "1 Si at 2.42 Å, 2 Pt at 2.43 Å and 4 Sc (2 at 2.82 and 2 at 2.83 Å)", "Si2": "3 Pt (2 at 2.40 and 1 at 2.51 Å), 1 Si at 2.42 Å and 4 Sc (2 at 2.87, 1 at 3.03 and 1 at 3.35 Å) [2 more Si at 3.12 Å]"}, "shortest_distances_of_other_pairs_Å": {"Pt–Pt": 3.8}, "lowest_mixture_of_other_formulas": [{"formula": "ScPtSi", "space_group": "Pnma", "share_of_atoms": 0.75, "formation_energy_eV_per_atom": -1.272, "structure_is_from": "the Materials Project"}, {"formula": "Si", "share_of_atoms": 0.25}], "energy_above_that_mixture_meV_per_atom": 50}, "structure": {"cell": {"a": 6.355, "b": 4.094, "c": 10.438}, "sites": [["Sc", "4c", 0.1622, 0.25, 0.1954], ["Pt", "4c", 0.1631, 0.25, 0.8833], ["Si", "4c", 0.038, 0.25, 0.6628], ["Si", "4c", 0.3145, 0.25, 0.503]], "relaxed_in": "r²SCAN", "before_relaxation": {"source": "a calculated one from the Alexandria database", "space_group": "Pnma", "cell": {"a": 6.393, "b": 4.107, "c": 10.439}, "sites": [["Sc", "4c", 0.1647, 0.25, 0.1957], ["Pt", "4c", 0.1604, 0.25, 0.8833], ["Si", "4c", 0.0356, 0.25, 0.6616], ["Si", "4c", 0.3124, 0.25, 0.5027]]}}, "notes_on_the_results": {"notes": ["The relaxed crystal is itself among the listed phases, one from Alexandria.", "No lower state came from starting with parallel or opposed spins."]}, "run_times": {"relaxation_and_ground_state": ["The learned potential PET-MAD, first guess at the structure, which DFT may not use (16 atoms): 12 s on 4 vCPUs (AMD EPYC).", "r²SCAN single point, 13 runs: from 8 s (16 atoms, 126 k-points, light settings) to 2.4 min (32 atoms, 60 k-points, spin-polarised, light settings) on 4 vCPUs, summing to 7.3 min.", "r²SCAN relaxation (16 atoms, 144 k-points, 7 steps): 30 s on 4 vCPUs (Intel Xeon 6975P-C).", "r²SCAN single point with band energies (16 atoms, 168 k-points, bands at 177 k-points): 37 s on 4 vCPUs (Intel Xeon 6975P-C).", "r²SCAN single point with density of states (16 atoms, 72 k-points, 576-point k-mesh for the density of states): 19 s on 4 vCPUs (AMD EPYC 9R45).", "r²SCAN+SOC single point with density of states (16 atoms, 72 k-points, 576-point k-mesh for the density of states): 4 s on one H100 GPU.", "Together these used 36 vCPU-minutes and 4 s of an H100."]}}